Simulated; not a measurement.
{"formula": "KNa2CrF6", "space_group": "P2_1/c", "property": "magnetic ground state among collinear orders", "method": {"name": "r²SCAN+U (U = 1 eV on Cr)", "program": "dft", "known_error": "On oxides and halides with a U in our tests, it told rightly whether a magnet has a net moment or is an antiferromagnet in 158 of 184, missed measured ordered moments by 0.3 μB on average, and gave an order to 10 of 11 that really have none. Its competing phases and elements may have used any of our builds. Put on one zero, their energies agreed within 0.13 meV per atom in nine of ten, but about one magnetic run in fifty ended in another state."}, "notes": ["The moments are spins alone, and a site's is that within a sphere whose radius is about 0.4 of its atom's shortest bond.", "In our tests on five chlorides and bromides, the gap in r²SCAN with a U was up to 1.5 eV too narrow. We have tested no fluoride, whose gap may be several eV too narrow."], "caution": "Some of these results are doubtful; see the notes after them.", "structure": {"cell": {"a": 5.618, "b": 6.071, "c": 9.848, "beta": 123.82}, "sites": [["K", "2a", 0, 0, 0], ["Na", "4e", 0.2148, 0.0282, 0.7166], ["Cr", "2d", 0.5, 0, 0.5], ["F", "4e", 0.1835, 0.1463, 0.4796], ["F", "4e", 0.2382, 0.7369, 0.8735], ["F", "4e", 0.4313, 0.1376, 0.3049]], "relaxed_in": "r²SCAN+U (U = 1 eV on Cr)", "starting_structure": "a calculated one from the Alexandria database"}, "values": {"magnetic_order": "ferromagnetic", "kind_of_order_is_decided_in_this_method": false, "net_moment_μB_per_formula_unit": 3.0, "magnetisation_T": 0.25, "site_moments_μB": {"Cr": 2.4}}, "ground_state": {"method": "r²SCAN+U", "program": "dft", "energy_above_hull_meV_per_atom": 46}, "notes_on_the_results": {"notes": ["The lowest orders that were compared lie within 1 meV per magnetic atom of each other, so in this method the crystal would order only below about 10 K, if at all, unless other pairs of spins couple more strongly.", "The magnetic order is undecided, since the lowest states are too close to rank with confidence. One of them has opposed spins and no net moment, and the values are for another.", "This is the lowest state found from nine collinear starts. With the full k-points, and relaxed only where that promised a gain, the best other state, in which the share of Cr–Cr pairs that are opposed is all at 5.62 Å, half at 5.78 Å and none at 6.07 Å, lies within 0.1 meV per Cr of it."]}}